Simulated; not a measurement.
{"material": "P4/mmm BaNb₇O₉(001) on I4/mcm Ta₂Ni(110)", "family": "joints between two conductors", "design": {"substrate": "Ta2Ni", "film": "BaNb7O9", "fit": 1}, "method": "One abrupt interface between two stoichiometric slabs in vacuum, at 0 K, with the film strained to the substrate. Indices are on the axes of each space group's standard setting. Each crystal was relaxed beforehand in r²SCAN+rVV10 in VASP. The learned potential PET-MAD ranked its faces and endings, and with D3 chose the arrangement, and but for magnetic metals and some other magnets set the film's thinning and inner displacements and each slab's far face, which DFT holds as they are. r²SCAN+rVV10 in our DFT code (PAW, 480 eV, dipole correction) relaxed up to 6 Å on each side of the interface, and the same atoms of each slab alone, for up to three pairs of endings. The values are those of the pair with the highest work of separation less the cost of its two cuts, which is the potential's less what the bare slabs gain in DFT.", "check_against_measurements": {"summary": "The works were compared with published values for 30 pairs. The 6 pairs of solid elements, whose values rest on estimated surface energies, were 0.27 J/m² off (root mean square), but the 24 of a metal on a carbide, nitride or boride, mostly measured as liquid drops and then raised by 28% (the median by which the solid metals' calculated surface energies exceed their liquids' measured surface tensions), were 1.3 J/m² too high on average, and their differences hardly beat predicting none (1.15 against 1.26 J/m²). The work functions of 41 faces, nearly all of elements, were 0.31 eV off, and 0.11 eV too low on average. Works between other compounds, and the distance, are unchecked. About a fifth of the library was added after this comparison: most of its magnets, ordered alloys and semimetals, every crystal of over 24 atoms, and those with Pr, Nd or a noble gas.", "properties": {"work of separation": {"bar": "missed, with an error in a change of 1.18 J/m², against a bar of 0.45 and 1.44 for predicting no change", "least_change_taken_as_resolved": "1.45 J/m²"}, "contact potential": {"bar": "missed, with an error in a change of 0.41 eV, against a bar of 0.30 and 0.82 for predicting no change", "least_change_taken_as_resolved": "0.45 eV"}}}, "warnings": ["Nothing tests how far the two crystals would react in time, or whether this interface could be grown. Other faces, endings or oxygen contents can give very different values."], "substrate": {"formula": "Ta2Ni", "space_group": "I4/mcm", "lattice_lengths_A": [6.167, 6.167, 4.831], "face": "(110)", "cells_in_the_ending": 1, "outer_planes_before_relaxing": "Ta₂, Ta at 1.4 Å, Ni₂ at 2.2 Å, Ta at 3.0 Å", "on_the_relaxed_bare_face": "each element's outermost atom lies at a depth of 0.0 Å for Ta and 2.1 Å for Ni", "bare_work_function_eV": 3.97}, "film": {"formula": "BaNb7O9", "space_group": "P4/mmm", "lattice_lengths_A": [4.191, 4.191, 12.408], "face": "(001)", "cells_in_the_ending": 1, "outer_planes_before_relaxing": "NbO₂, Nb₂O at 2.1 Å", "on_the_relaxed_bare_face": "each element's outermost atom lies at a depth of 0.0 Å for O, 0.1 Å for Nb and 10.2 Å for Ba", "note": "The lattice lengths are the unstrained crystal's, and the bare levels the strained film's.", "bare_work_function_eV": 3.03}, "fit": "6 cells of BaNb₇O₉(001) on 5 of Ta₂Ni(110), with [010] along [1-13], in 105.3 Å² and 192 atoms; the film is strained by +2.0% and −2.0% in the plane and +0.2% along its normal", "values": {"work_of_separation_J_per_m2": 2.86, "shortest_distance_across_A": 2.09, "contact_potential_eV": -0.94}, "standard_errors": {}, "definitions": {"work_of_separation_J_per_m2": "The energy to part the interface into two relaxed slabs, with the film still strained.", "shortest_distance_across_A": "The shortest distance between an atom of the substrate and one of the film.", "contact_potential_eV": "The film's work function less the substrate's, on the bare faces that join."}, "search": ["the learned potential PET-MAD, with D3's dispersion, relaxed 48 placings of 6 pairs of endings, and has a work of separation of 3.01 J/m² for this one", "Ta₂Ni ends, before relaxing and in one cell of its face, in Ta₂, Ta at 1.4 Å, Ni₂ at 2.2 Å, Ta at 3.0 Å", "BaNb₇O₉ ends, before relaxing and in one cell of its face, in NbO₂, Nb₂O at 2.1 Å"], "other_endings": ["in the same DFT with Ta₂Ni ending in Ta, Ni₂ at 0.8 Å, Ta at 1.6 Å, Ta₂ at 3.0 Å, which ranks 0.46 J/m² behind: contact potential −1.00 eV and work of separation 2.39 J/m², with a bare work function of 4.02 eV for Ta₂Ni and O–Ta nearest across (its joined cell's furthest atom, of O, moved 0.32 Å)", "in the same DFT with BaNb₇O₉ ending in BaO, NbO₂ at 2.0 Å, which ranks 0.65 J/m² behind: contact potential −2.77 eV and work of separation 2.21 J/m², with a bare work function of 1.20 eV for BaNb₇O₉ and O–Ta nearest across (its joined cell's furthest atom, of O, moved 0.60 Å; less sure, for the start of a reaction or of mixing)"], "bonding": "shortest distance across 2.09 Å (O–Ta, the film's atom first); contacts within 1.17 times their covalent radii and 0.7 Å of both atoms' shortest: O–Ta 15.2 per nm² at 2.09–2.69 Å, Nb–Ta 9.5 per nm² at 2.77–3.37 Å", "structure": {"cell_A": [[7.247, 4.36, 0.0], [-9.663, 8.721, 0.0], [0.0, 0.0, 38.4]], "symbols": "Ta Ni Ni Ta Ta Ta Ta Ni Ni Ta Ta Ta Ta Ni Ni Ta Ta Ta Ta Ni Ni Ta Ta Ta Ta Ni Ni Ta Ta Ta Ta Ni Ni Ta Ta Ta Ta Ni Ni Ta Ta Ta Ta Ni Ni Ta Ta Ta Ta Ni Ni Ta Ta Ta Ta Ni Ni Ta Ta Ta Ta Ni Ni Ta Ta Ta Ta Ni Ni Ta Ta Ta Ta Ni Ni Ta Ta Ta Ta Ni Ni Ta Ta Ta Ta Ni Ni Ta Ta Ta Ba O O O Nb Nb Nb O Nb O O O Nb Nb Nb O O Ba O O O Nb Nb Nb O Nb O O O Nb Nb Nb O O Ba O O O Nb Nb Nb O Nb O O O Nb Nb Nb O O Ba O O O Nb Nb Nb O Nb O O O Nb Nb Nb O O Ba O O O Nb Nb Nb O Nb O O O Nb Nb Nb O O Ba O O O Nb Nb Nb O Nb O O O Nb Nb Nb O O", "substrate_atoms": 90, "positions_from_the_learned_potential_A": [[-2.42, 10.9, 7.41], [-6.04, 8.72, 7.86], [-8.46, 8.72, 7.87], [-7.25, 6.54, 8.74], [-2.42, 12.29, 10.08], [-2.42, 9.52, 10.07], [-7.25, 6.54, 11.45], [-8.45, 8.72, 12.22], [-6.04, 8.72, 12.22], [-2.42, 10.9, 13.02], [-7.26, 7.92, 14.38], [0.01, 9.52, 14.4], [-2.37, 10.88, 15.79], [-6.05, 8.72, 16.5], [-8.47, 8.72, 16.57], [-7.22, 6.54, 17.53], [-2.55, 12.13, 18.55], [-2.33, 9.38, 18.73], [-0.0, 6.54, 7.41], [-3.63, 4.36, 7.86], [1.21, 8.72, 7.87], [2.41, 6.54, 8.74], [-0.0, 7.93, 10.08], [-0.0, 5.16, 10.07], [2.42, 6.54, 11.45], [1.21, 8.72, 12.22], [-3.62, 4.36, 12.22], [-0.0, 6.54, 13.02], [2.41, 7.92, 14.38], [2.41, 5.15, 14.4], [0.01, 6.53, 15.8], [-3.62, 4.35, 16.5], [1.22, 8.71, 16.57], [2.44, 6.51, 17.39], [0.11, 7.81, 18.65], [-0.11, 5.15, 18.68], [-4.83, 6.54, 7.41], [-1.21, 8.72, 7.86], [-3.63, 8.72, 7.87], [-2.42, 6.54, 8.74], [-4.84, 7.93, 10.08], [-4.83, 5.16, 10.07], [-2.42, 6.54, 11.45], [-3.62, 8.72, 12.22], [-1.21, 8.72, 12.22], [-4.83, 6.54, 13.02], [-2.4, 7.93, 14.38], [-2.41, 5.16, 14.38], [-4.86, 6.54, 15.77], [-1.18, 8.72, 16.57], [-3.6, 8.75, 16.51], [-2.43, 6.58, 17.34], [-4.77, 8.06, 18.55], [-4.74, 5.3, 18.56], [2.41, 2.18, 7.41], [6.04, 4.36, 7.86], [3.62, 4.36, 7.87], [-4.83, 10.9, 8.74], [2.41, 3.57, 10.08], [-7.25, 9.52, 10.07], [-4.83, 10.9, 11.45], [3.62, 4.36, 12.22], [6.04, 4.36, 12.22], [2.42, 2.18, 13.02], [4.82, 3.56, 14.39], [-4.83, 9.52, 14.37], [2.37, 2.2, 15.78], [6.03, 4.36, 16.53], [3.61, 4.34, 16.56], [-4.83, 10.88, 17.35], [2.39, 3.58, 18.69], [-7.17, 9.6, 18.56], [-2.42, 2.18, 7.41], [1.21, 4.36, 7.86], [-1.21, 4.36, 7.87], [-0.0, 2.18, 8.74], [-2.42, 3.57, 10.08], [4.83, 5.16, 10.07], [0.0, 2.18, 11.45], [-1.21, 4.36, 12.22], [1.21, 4.36, 12.22], [4.83, 6.54, 13.02], [-0.01, 3.57, 14.4], [-0.0, 0.8, 14.39], [4.84, 6.53, 15.8], [1.19, 4.36, 16.58], [-1.22, 4.36, 16.56], [-0.03, 2.18, 17.46], [-2.52, 3.57, 18.63], [4.8, 5.09, 18.68], [-3.59, 4.15, 30.88], [-2.8, 7.05, 30.99], [-1.78, 5.24, 29.05], [-4.6, 5.96, 29.05], [-2.79, 7.05, 28.94], [-1.78, 5.23, 26.95], [-4.6, 5.97, 26.95], [-3.6, 4.14, 26.86], [-2.79, 7.06, 24.67], [-1.78, 5.24, 24.77], [-4.6, 5.95, 24.8], [-3.6, 4.14, 22.71], [-1.77, 5.22, 22.62], [-4.5, 6.0, 22.69], [-2.66, 6.85, 20.43], [-1.68, 5.01, 20.46], [-4.55, 5.79, 20.59], [0.03, 6.33, 30.88], [0.82, 9.23, 30.99], [1.84, 7.42, 29.05], [-0.98, 8.14, 29.05], [0.83, 9.23, 28.94], [1.84, 7.41, 26.95], [-0.97, 8.15, 26.95], [0.02, 6.32, 26.86], [0.84, 9.21, 24.88], [1.83, 7.41, 24.82], [-0.98, 8.14, 24.77], [0.01, 6.32, 22.72], [1.82, 7.39, 22.71], [-1.11, 8.09, 22.64], [0.74, 9.41, 20.78], [1.48, 7.47, 20.66], [-1.15, 8.41, 20.41], [-5.61, 7.78, 30.88], [-4.82, 10.68, 30.99], [-3.79, 8.87, 29.05], [-6.62, 9.6, 29.05], [-4.8, 10.69, 28.94], [-3.79, 8.86, 26.95], [-6.61, 9.6, 26.95], [-5.61, 7.78, 26.86], [-4.8, 10.68, 24.86], [-3.8, 8.87, 24.74], [-6.62, 9.6, 24.83], [-5.6, 7.77, 22.75], [-3.76, 8.77, 22.59], [-6.65, 9.57, 22.73], [-4.84, 10.79, 20.18], [-3.85, 8.79, 20.36], [-6.63, 9.63, 20.61], [-1.98, 9.96, 30.88], [-8.44, 8.5, 30.99], [-0.17, 11.05, 29.05], [-2.99, 11.78, 29.05], [-8.43, 8.51, 28.94], [-0.17, 11.04, 26.95], [-2.98, 11.78, 26.95], [-1.99, 9.96, 26.86], [-8.43, 8.51, 24.77], [-0.18, 11.04, 24.9], [-3.0, 11.78, 24.82], [-2.01, 9.95, 22.72], [-7.45, 6.74, 22.83], [-2.95, 11.81, 22.72], [-8.38, 8.48, 20.87], [-7.34, 6.79, 20.8], [-2.96, 11.79, 20.6], [2.04, 2.7, 30.88], [2.83, 5.6, 30.99], [3.86, 3.78, 29.05], [1.03, 4.51, 29.05], [2.85, 5.6, 28.94], [3.86, 3.77, 26.95], [1.04, 4.51, 26.95], [2.04, 2.69, 26.86], [2.86, 5.58, 24.69], [3.86, 3.78, 24.75], [1.03, 4.51, 24.78], [2.06, 2.7, 22.72], [3.8, 3.9, 22.6], [1.11, 4.55, 22.67], [2.68, 5.85, 20.57], [3.83, 3.96, 20.4], [1.08, 4.44, 20.42], [5.67, 4.88, 30.88], [-0.79, 3.42, 30.99], [0.23, 1.6, 29.05], [4.66, 6.69, 29.05], [-0.78, 3.42, 28.94], [0.23, 1.59, 26.95], [-2.58, 2.33, 26.95], [5.66, 4.87, 26.86], [-0.79, 3.44, 24.88], [0.22, 1.61, 24.89], [-2.6, 2.34, 24.78], [5.65, 4.88, 22.72], [0.27, 1.54, 22.81], [4.57, 6.64, 22.65], [-0.63, 3.19, 20.68], [0.27, 1.49, 20.78], [4.68, 6.62, 20.41]], "relaxed_positions_A": [[-2.42, 10.9, 7.41], [-6.04, 8.72, 7.86], [-8.46, 8.72, 7.87], [-7.25, 6.54, 8.74], [-2.42, 12.29, 10.08], [-2.42, 9.52, 10.07], [-7.25, 6.54, 11.45], [-8.45, 8.72, 12.22], [-6.04, 8.72, 12.22], [-2.42, 10.9, 13.02], [-7.27, 7.93, 14.39], [0.02, 9.51, 14.42], [-2.37, 10.91, 15.8], [-6.05, 8.72, 16.52], [-8.47, 8.73, 16.61], [-7.22, 6.54, 17.59], [-2.57, 12.16, 18.6], [-2.36, 9.44, 18.8], [-0.0, 6.54, 7.41], [-3.63, 4.36, 7.86], [1.21, 8.72, 7.87], [2.41, 6.54, 8.74], [-0.0, 7.93, 10.08], [-0.0, 5.16, 10.07], [2.42, 6.54, 11.45], [1.21, 8.72, 12.22], [-3.62, 4.36, 12.22], [0.0, 6.54, 13.02], [2.4, 7.92, 14.4], [2.41, 5.14, 14.42], [0.01, 6.53, 15.8], [-3.62, 4.36, 16.52], [1.22, 8.71, 16.6], [2.44, 6.52, 17.5], [-0.01, 7.83, 18.63], [-0.09, 5.17, 18.76], [-4.83, 6.54, 7.41], [-1.21, 8.72, 7.86], [-3.63, 8.72, 7.87], [-2.42, 6.54, 8.74], [-4.84, 7.93, 10.08], [-4.83, 5.16, 10.07], [-2.42, 6.54, 11.45], [-3.62, 8.72, 12.22], [-1.21, 8.72, 12.22], [-4.83, 6.54, 13.02], [-2.4, 7.92, 14.38], [-2.4, 5.15, 14.39], [-4.86, 6.55, 15.78], [-1.19, 8.74, 16.59], [-3.59, 8.76, 16.52], [-2.42, 6.57, 17.37], [-4.73, 8.05, 18.56], [-4.72, 5.32, 18.62], [2.41, 2.18, 7.41], [6.04, 4.36, 7.86], [3.62, 4.36, 7.87], [-4.83, 10.9, 8.74], [2.41, 3.57, 10.08], [-7.25, 9.52, 10.07], [-4.83, 10.9, 11.45], [3.62, 4.36, 12.22], [6.04, 4.36, 12.22], [2.42, 2.18, 13.02], [4.82, 3.57, 14.4], [-4.82, 9.52, 14.38], [2.36, 2.21, 15.8], [6.01, 4.38, 16.54], [3.61, 4.35, 16.6], [-4.83, 10.89, 17.36], [2.43, 3.55, 18.74], [-7.14, 9.58, 18.62], [-2.42, 2.18, 7.41], [1.21, 4.36, 7.86], [-1.21, 4.36, 7.87], [-0.0, 2.18, 8.74], [-2.42, 3.57, 10.08], [4.83, 5.16, 10.07], [0.0, 2.18, 11.45], [-1.21, 4.36, 12.22], [1.21, 4.36, 12.22], [4.83, 6.54, 13.02], [-0.0, 3.57, 14.42], [0.01, 0.79, 14.4], [4.84, 6.54, 15.83], [1.19, 4.37, 16.66], [-1.21, 4.37, 16.59], [-0.05, 2.2, 17.55], [-2.5, 3.59, 18.66], [4.81, 5.14, 18.72], [-3.58, 4.1, 30.91], [-2.79, 7.0, 31.01], [-1.77, 5.18, 29.08], [-4.6, 5.91, 29.07], [-2.78, 7.0, 28.97], [-1.77, 5.17, 26.97], [-4.59, 5.91, 26.97], [-3.59, 4.09, 26.89], [-2.77, 7.01, 24.79], [-1.77, 5.19, 24.81], [-4.57, 5.9, 24.84], [-3.57, 4.08, 22.76], [-1.74, 5.14, 22.68], [-4.55, 5.9, 22.73], [-2.61, 6.8, 20.31], [-1.66, 4.98, 20.53], [-4.49, 5.73, 20.66], [0.04, 6.28, 30.91], [0.83, 9.18, 31.01], [1.85, 7.36, 29.08], [-0.97, 8.09, 29.07], [0.84, 9.18, 28.97], [1.85, 7.35, 26.97], [-0.96, 8.1, 26.97], [0.03, 6.27, 26.89], [0.85, 9.17, 24.8], [1.84, 7.35, 24.86], [-0.97, 8.1, 24.81], [0.03, 6.27, 22.76], [1.84, 7.38, 22.77], [-1.03, 8.06, 22.69], [0.8, 9.33, 20.81], [1.58, 7.42, 20.75], [-1.1, 8.35, 20.47], [-5.6, 7.73, 30.91], [-4.81, 10.63, 31.01], [-3.78, 8.82, 29.08], [-6.61, 9.54, 29.07], [-4.79, 10.63, 28.97], [-3.79, 8.81, 26.97], [-6.6, 9.55, 26.97], [-5.6, 7.72, 26.89], [-4.78, 10.63, 24.8], [-3.78, 8.82, 24.8], [-6.59, 9.54, 24.85], [-5.56, 7.72, 22.74], [-3.77, 8.8, 22.62], [-6.56, 9.56, 22.74], [-4.84, 10.74, 20.23], [-3.82, 8.76, 20.43], [-6.62, 9.57, 20.67], [-1.97, 9.91, 30.91], [-8.43, 8.45, 31.01], [-0.16, 11.0, 29.08], [-2.98, 11.72, 29.07], [-8.42, 8.45, 28.97], [-0.16, 10.99, 26.97], [-2.98, 11.73, 26.97], [-1.98, 9.9, 26.89], [-8.41, 8.45, 24.8], [-0.16, 10.99, 24.9], [-2.98, 11.72, 24.84], [-1.99, 9.9, 22.73], [-7.39, 6.64, 22.84], [-3.02, 11.7, 22.72], [-8.36, 8.42, 20.88], [-7.38, 6.69, 20.82], [-2.96, 11.76, 20.64], [2.05, 2.64, 30.91], [2.84, 5.54, 31.01], [3.86, 3.73, 29.08], [1.04, 4.46, 29.07], [2.85, 5.55, 28.97], [3.86, 3.72, 26.97], [1.05, 4.46, 26.97], [2.05, 2.64, 26.89], [2.87, 5.53, 24.81], [3.87, 3.72, 24.81], [1.05, 4.45, 24.82], [2.08, 2.66, 22.76], [3.85, 3.78, 22.65], [1.07, 4.47, 22.71], [2.7, 5.78, 20.62], [3.81, 3.88, 20.49], [1.08, 4.42, 20.5], [5.68, 4.82, 30.91], [-0.78, 3.36, 31.01], [0.24, 1.55, 29.08], [4.66, 6.64, 29.07], [-0.77, 3.37, 28.97], [0.24, 1.54, 26.97], [-2.57, 2.28, 26.97], [5.67, 4.82, 26.89], [-0.77, 3.38, 24.83], [0.24, 1.55, 24.89], [-2.58, 2.27, 24.81], [5.67, 4.82, 22.76], [0.26, 1.54, 22.83], [4.65, 6.62, 22.68], [-0.63, 3.15, 20.72], [0.3, 1.45, 20.81], [4.69, 6.57, 20.47]], "largest_force_eV_per_A": 0.1}, "run_times": ["structure search with the learned potential PET-MAD and D3 (192 atoms): 472 s on 16 vCPUs (Intel Xeon).", "r²SCAN+rVV10 relaxation of a slab in our DFT code, 7 runs (90 to 192 atoms): 83 to 2,930 s each on 16 vCPUs (AMD EPYC, Intel Xeon).", "r²SCAN+rVV10 single point of a slab in our DFT code, 3 runs (192 atoms): 294 to 386 s each on 60 vCPUs (AMD EPYC, Intel Xeon).", "r²SCAN+rVV10 single point of a slab in our DFT code, 4 runs (90 to 102 atoms): 42 to 163 s each on 16 vCPUs (AMD EPYC)."]}